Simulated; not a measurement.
{"formula": "CsCaHF2", "space_group": "P4/mmm", "property": "spin–orbit splittings at the band edges", "method": {"name": "r²SCAN with spin–orbit coupling", "program": "dft", "known_error": "In our tests on 11 semiconductors with no atom heavier than tellurium, r²SCAN's split-off energies were typically 5% under the measured ones (in Carrier and Wei, arXiv:cond-mat/0403409), while its gaps are usually too narrow, and its spin splittings have had only one test against measurement (Sakano et al., arXiv:1205.3005)."}, "notes": ["The bands, and so the gap, were made self-consistent with spin–orbit coupling, with no atom moved.", "The crystal has an inversion, which with time reversal keeps every level twofold, so no band's spins are split.", "The remaining notes are on the crystal's structure and ground state.", "The gap in r²SCAN is typically 20 to 30% too narrow, by our tests."], "values": {"r²SCAN_gap_without_the_coupling_eV": 4.91, "r²SCAN_gap_with_the_coupling_eV": 4.9, "valence_top_at": "R", "conduction_bottom_at": "R", "valence_spin_splitting_meV": 0, "valence_spin_splitting_coefficient_α_eV_Å": 0, "conduction_spin_splitting_meV": 0, "conduction_spin_splitting_coefficient_α_eV_Å": 0}, "structure": {"cell": {"a": 4.523, "c": 4.562}, "sites": [["Cs", "1a", 0, 0, 0], ["Ca", "1d", 0.5, 0.5, 0.5], ["H", "1c", 0.5, 0.5, 0], ["F", "2e", 0, 0.5, 0.5]], "relaxed_in": "r²SCAN", "starting_structure": "a calculated one from the Alexandria database"}, "ground_state": {"method": "r²SCAN", "program": "dft", "energy_above_hull_meV_per_atom": 3, "magnetic_order": "none"}, "notes_on_the_results": {"notes": ["Without the coupling, neither edge is a threefold level that lies clear of the other bands, so no split-off energy is given."]}, "run_times": {"this_property": ["r²SCAN+SOC single point with band energies (5 atoms, 5×5×5 k-mesh, with a search for the band edges over many further k-points): 3 s on 16 vCPUs (AMD EPYC)."]}}